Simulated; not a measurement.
{"film": "Rh", "face": "Rh(111)", "precursor": "Rh(CH2CHCHCH2)Cp", "co_reactants": ["CH3OH"], "abbreviations": {"CpH": "cyclopentadiene, C5H6", "Cp": "cyclopentadienyl, C5H5"}, "about": "A calculated cycle of thermal atomic layer deposition (ALD), in growth on one face of the film itself, so it says nothing of nucleation on another material. Its values are calculated, and use a measurement only where they say so. The precursor and the process may never have been tried, and volatility wasn't calculated. * marks an adsorbed species, (g) a gas and (s) a solid. Formulas show which atoms are joined, and no multiple bonds.", "caveat": "In rev-vdW-DF2's tests of this slab with Cl, CO and an adatom, a finer k-mesh than the energies' moved an energy of adsorption by up to 0.01 eV (0.6%), a wider cell (where the site was the same) by 0.04 eV (2.1%), and more held layers by 0.06 eV (3.0%), where the percentages are of those energies' mean size. The clean slab has no moment in rev-vdW-DF2, but r²SCAN+rVV10 has a magnetic state that is 3 meV an atom lower, which isn't used.", "series": ["Thermal ALD on Rh(111) with CH3OH, in which the metal's precursor changes", "Thermal ALD on Rh(111) from Rh(CH2CHCHCH2)Cp, in which the co-reactant changes", "Thermal ALD from Rh(CH2CHCHCH2)Cp and CH3OH, in which the film or its face changes"], "conditions": "Rh(CH2CHCHCH2)Cp at 10 Pa for 2 s, then CH3OH at 100 Pa for 10 s, each followed by 5 s in vacuum.", "method": {"slab": "The slab was cut from the crystal at rev-vdW-DF2's lattice (a = 3.811 Å), and is 6.6 Å thick, with its lowest 50% of atoms held.", "dft": "Plane-wave PAW DFT in our DFT code. Each adsorbed fragment and each step was calculated alone on a slab about 11 to 14 Å wide. Learned potentials proposed poses and paths, and rev-vdW-DF2 gave the structures and the adsorbates' harmonic vibrations. r²SCAN+rVV10, optB88-vdW and RPBE are single points on those. optB88-vdW is close kin to rev-vdW-DF2, so their agreement shows little. RPBE has no dispersion, and can leave a molecule unbound on those structures, which acts as a false barrier to its landing, so its kinetics means little for bulky precursors.", "network": "The steps were listed by rule: the loss of each ligand, the scissions of small fragments, chosen transfers of H and of ligands, and the ways to volatile products. A step outside that list may be faster. A metal complex or silane that any of our cycles doses is taken only in the pose in which it lands, even where a step makes it on the face. Some have a form that is lower by 0.2 to about 2 eV, so such a step can be far too slow. A larger ligand breaks down only by the one or two routes that a rough search with the learned potential PET-MAD found easiest, and takes H in one order. That choice matters: for one Ru precursor, adding other cycles' carbon fragments cut the growth 7 to 600 times, and the precursor's own deposition thousands of times.", "rates": "Harmonic transition-state theory, on the adsorbates' own modes less a saddle's lowest, with those under 50 cm⁻¹ raised to that, and ideal gases with their full entropy. There's no tunnelling, and equivalent paths count once. Diffusion and a molecule's landing in its adsorbed state are assumed to have no barrier. An atom joins or leaves a solid, with no barrier, as a bare adatom. On a flat face a lone one usually lies well above the solid, so the last ligand may leave more easily at a real step or island. A metal atom can also do so with one of the face's O, as at a kink, and in a further run with one halogen. Either can give etching, which may or may not be real. Where DFT's layers of a compound film's own elements, or of Al or Zn, gather into islands, atoms also pass straight between those and the solids, which can speed etching as well as growth, though a step's values are a lone adatom's. Other atoms first have to leave theirs.", "simulation": "Our own mean-field rate equations, with 15 sites a nm² and nothing fitted to measurements, ran from the clean face for up to 100 cycles. Residues can go on building up for thousands, so even a growth that isn't marked as still changing may later fall, or stop. By-products never return, one with a metal, Si or B but no C or H leaves no faster than its vapour pressure in that functional allows (where it isn't also a reactant, and the calculated solids and 100 Pa of O2 can make it up; RPBE's is often many powers of ten above the others', and can give false etching), and the face keeps its structure. In a cycle, residues stay on top and block the face, and a solid that their chemical potentials favour is only noted. The precursor was also run by itself, on the steps that all its cycles on this face share, and once more with its metal's carbides, nitrides, oxides and phosphides free to grow and one atomic layer of the film within reach. Any carbon of its own can also become graphite, with no barrier, in a third such run, and in no other. In those three its own O, and its N except on a nitride, are crowded as its other fragments are. No other solid has a surface of its own, so the model can miss the growth of an oxide that ends a real window. The cycles ended sooner only where they repeated exactly, or were very slow to integrate. Any others are marked as still changing if their deposit varied by over 5% plus 0.005 atoms a nm² in the last 30, unless they swing. A swing's mean can depend on the time steps. Bare foreign adatoms that are under 1e-20 a site name no solid, unless the face also holds islands of them, or bare carbon chains.", "crowding": "A fragment's binding weakens as in DFT's layers of it, or of one with the same two or more atoms other than H, and steeply beyond the densest, which a small cell can make too sharp for a large ligand. Any other, and NH3, is raised by the layer's spreading pressure times its van der Waals footprint, and if it's volatile by at most its binding. Any attraction in DFT's layers is left out, unless single atoms gather into islands. A gas with a calculated vapour pressure counts as volatile above 1e-4 Pa, a sharp switch that can itself start or stop the growth. Only this cycle's own layers lend their curves, so another cycle on this face may crowd the same fragment differently. A molecule that may lie on top of the layer takes almost no room, so one that evaporates slowly can pile up past a layer. A metal complex's saddle is raised as its reactants are, and any other by the mean of its two sides. There are no hydrogen bonds between unlike species, so NH3 and H2O are hindered too much. In 5678 of our rev-vdW-DF2 calculations of a fragment or a saddle in a layer of another, made after this rule was chosen, the mean rise was 0.52 eV, and 0.80 eV by this rule, whose mean error was 0.50 eV (77% of the rises' mean size). 40% of those layers were of O, CO, Cl or F, and 75% on pure metals. A full layer can jam, since a step's products need their whole size in it, which can give a false lack of growth. Growth can be very sensitive to those sizes: making one residue 7% smaller cut one cycle's a hundredfold, and giving fragments that differ only in H their own sizes, in place of one, moved some onsets by over 200 K, in several functionals alike. The model also assumes that H crowds only H, that bare metal atoms crowd only each other, that a co-reactant's own O, N, halogen, Si, B, Al or Zn species crowd only each other (but for O beside a halide or oxide precursor), and that all the rest crowd each other. In DFT's layers those groups do crowd each other. The assumption stands in for a real layer's defects and for reactions on top of it, so the groups' amounts can add up to more than a real face holds. One further run has a single group. Where a layer was calculated in two cells, and its lone fragment binds more strongly in the wider one than in the narrower, that gain counts as part of the crowding here, also for the fragments that take its curve, and so isn't in the printed steps."}, "checks_against_measurements": ["This model missed our pass mark against published processes (70% of each outcome right, and temperatures within 50 K, better than guessing their median and 75% in order). So did an earlier version, whose cases guided its changes. It ran at its own doses, on flat faces, and is fitted to no case, but wasn't built blind to any. Growth counted, self-limited or not, at any temperature that the paper tried, unless one foreign solid stayed favoured. The figures are rev-vdW-DF2's. Its new cases are too few for a pass. Of 6 processes that grew the metal, it grew it in 3, but all of those are just old cases with one more dose. In 6 that grew an oxide or a nitride, it grew no metal, but nothing else either. For 7 precursors, its temperatures of decomposition were a mean 219 K from the published ones (42% of the absolute temperature; +162 K with its sign), or 120 K (23%; +40 K) if their carbon can become graphite, against 85 K for guessing their median. Many of the published ones are only upper bounds, and one is disputed. On the old cases, which are no test of the changes, it grew the metal in 19 of the 24 that did (RPBE in 4, and rev-vdW-DF2 in 2 if every adsorbate crowds every other), and wrongly in 3 of the 11 that didn't. It was off by 78 K (16%; +58 K) in 18 lowest reported temperatures of growth, against 47 K for guessing, and by 267 K (50%; +255 K) in 8 of decomposition, or 126 K (24%; +37 K) with graphite, against 86 K. Temperatures outside 50 to 650 °C count as those ends, and without graphite 9 of the 15 precursors didn't decompose below 650 °C. Most of the processes that grew the metal burn the ligands of Ru, Rh or Ir, and none confirms the model's growth from a chloride, or of a silicide or an aluminide.", "Against the tabulated enthalpies of 26 whole reactions of 12 precursors (halides, carbonyls and RuO₄), for each molecule of precursor, the mean absolute error was 1.57 eV (47% of the mean size) in rev-vdW-DF2, 1.59 (47%) in r²SCAN+rVV10, 1.94 (57%) in optB88-vdW and 1.76 (52%) in RPBE. Every one was too far uphill in every method, so the methods' spread doesn't show this error. VASP repeated three of them in all but RPBE, and was a further 0.05 to 0.36 eV uphill (2% to 13% of the error). In rev-vdW-DF2, 93 differences between them of over 0.3 eV (5.1 on average) were 15% off, and 95% had the right sign. So rev-vdW-DF2 missed our pass mark (0.5 eV and 15%). For 3 that burn two precursors' ligands, the mean absolute error was 5.53 eV (8.9% of the mean size) in rev-vdW-DF2, 4.46 (7.1%) in r²SCAN+rVV10, 5.67 (9.1%) in optB88-vdW and 4.88 (7.8%) in RPBE. So rev-vdW-DF2 missed our pass mark (the same).", "Against 15 barriers of small molecules on Ru, Rh, Ir and NiAl, derived from measurements (three are those of functionals that match molecular beams, one of them RPBE), the mean absolute error was 0.41 eV (46% of the mean size) in rev-vdW-DF2, 0.50 (55%) in r²SCAN+rVV10, 0.35 (39%) in optB88-vdW and 0.16 (18%) in RPBE. On average rev-vdW-DF2 put the 7 from the gas 0.56 eV (77%) too low, the 5 splittings on the surface 0.29 eV (31%) too low and the 3 recombinations 0.28 eV (22%) too high. In rev-vdW-DF2, 29 differences between them of over 0.2 eV (0.87 on average) were 58% off, and 86% had the right sign. So rev-vdW-DF2 missed our pass mark (0.2 eV and 25%, with differences under 50% off and 85% right in sign). RPBE met it. Trends between faces are barely tested. No measured case had a halogen, a precursor or a large ligand, or was on Mo or a silicide.", "Against 9 binding energies of H, O and small molecules on Ru, Rh and Ir, derived from measurements, the mean absolute error was 0.33 eV (29% of the mean size) in rev-vdW-DF2, 0.49 (43%) in r²SCAN+rVV10, 0.33 (29%) in optB88-vdW and 0.29 (25%) in RPBE. In rev-vdW-DF2, all of them were too strong. RPBE's error is mostly that of NH₃ and two alkanes, which it binds too weakly or not at all. In rev-vdW-DF2, 7 differences between them of over 0.2 eV (0.61 on average) were 25% off, and 100% had the right sign. So rev-vdW-DF2 missed our pass mark (0.2 eV and 25%, with differences under 50% off and 85% right in sign). Trends between faces are barely tested. No measured case had a halogen, a precursor or a large ligand, or was on Mo or a compound."], "this_network": {"fragments": 75, "steps": {"with a saddle": 109, "with an estimated top": 1}, "layers": 13}, "how_steps_are_given": "Each functional's list is the reaction energy and the barrier (electronic, in eV), and log10 of the rate constant per second at 200, 300 and 400 °C. All are for the bare face, and count from reactants that lie apart, so crowding changes them. A rate is the constant times each reactant's coverage, and a landing's is for one site at its dose's pressure. The bonds and the prefactor are rev-vdW-DF2's, and the prefactor goes with the electronic barrier at 300 °C. The lists of fastest steps rank only scissions, chosen transfers and desorption, and not additions or most other reverse steps, which may be faster.", "cycle": {"simulation": "rev-vdW-DF2's at 400 °C", "outcome": "no growth of Rh, with solid C favoured", "route": "A closed route for one unit of film, which doesn't run at any useful rate. It's pieced together from the commonest steps in any of that simulation's cycles, with a preference for taking up a co-reactant and for ordinary by-products.", "net": {"reaction": "Rh(CH2CHCHCH2)Cp(g) + 1/4 CH3OH(g) → Rh(s) + CpH(g) + CH2CHCHCH2(g) + 1/4 CO(g)", "electronic energy, and free energy at 200, 300 and 400 °C with each gas at 1 bar, in eV": {"rev-vdW-DF2": [0.27, -0.67, -0.85, -1.02], "r²SCAN+rVV10": [0.44, -0.49, -0.67, -0.85], "optB88-vdW": [0.15, -0.79, -0.97, -1.14], "RPBE": [0.15, -0.78, -0.96, -1.14]}, "agreement": "The functionals agree on the sign at 300 °C, where they differ by up to 0.30 eV, or 35% of its mean size.", "by_other_methods": {"about": "Enthalpy at 298 K, partly from measurement. The gases and the solid's free atoms are in each method, in Gaussians, with rev-vdW-DF2's vibrations. The atoms condense by their elements' measured enthalpies of sublimation (CRC Handbook, 2000), and a compound forms from its elements in rev-vdW-DF2. It has no spin–orbit coupling, whose lowering of a heavy atom would put deposition further downhill. No rate or simulation uses it. Against the tabulated enthalpies of 12 reductions of gaseous halides and oxides by H₂, the mean absolute error was 0.46 eV (20% of the mean size) in ωB97M-V, 0.55 (23%) in ωB97M(2) and 0.35 (15%) in CCSD(T). So ωB97M-V missed our pass mark (0.5 eV and 15%). On the 26 reactions by which the slabs' methods were checked, the mean absolute error was 0.72 eV (21% of the mean size) in ωB97M-V, 0.85 (25%) in ωB97M(2) and 0.32 (9.4%) in CCSD(T). On the 3 that burn ligands, the mean absolute error was 1.68 eV (2.7% of the mean size) in ωB97M-V, 1.68 (2.7%) in ωB97M(2) and 0.32 (2.1%) in CCSD(T) (on the 1 that gave a value). No scored case had Rh or Ir.", "enthalpy_at_25_°C_eV": {"CCSD(T)": 0.21, "ωB97M-V": -0.23, "ωB97M(2)": 0.5}}}, "doses": [{"dose": "Rh(CH2CHCHCH2)Cp", "sum": "Rh(CH2CHCHCH2)Cp(g) + 1/2 CCHCHC* → Rh(s) + CpH(g) + CH2CHCHCH2(g) + C2*", "steps": [{"step": "Rh(CH2CHCHCH2)Cp(g) → Rh(CH2CHCHCH2)(Cp)*", "rev-vdW-DF2": [-2.83, 0.0, 3.7, 3.7, 3.7], "r²SCAN+rVV10": [-3.29, 0.0, 3.7, 3.7, 3.7], "optB88-vdW": [-2.8, 0.0, 3.7, 3.7, 3.7], "RPBE": [-0.57, 0.0, 3.7, 3.7, 3.5]}, {"step": "Rh(CH2CHCHCH2)(Cp)* → Rh(CH2CHCHCH2)* + (Cp)*", "rev-vdW-DF2": [-0.59, 0.0, 12.3, 12.3, 12.3], "r²SCAN+rVV10": [-0.69, 0.0, 12.3, 12.3, 12.3], "optB88-vdW": [-0.6, 0.0, 12.5, 12.5, 12.4], "RPBE": [-0.5, 0.0, 12.6, 12.6, 12.5], "bonds_at_the_saddle": "Rh–C 2.68 Å", "log10_prefactor": 12.3}, {"step": "Rh(CH2CHCHCH2)* → Rh* + CH2CHCHCH2*", "rev-vdW-DF2": [0.13, 0.41, 8.3, 9.0, 9.4], "r²SCAN+rVV10": [0.11, 0.41, 8.3, 8.9, 9.4], "optB88-vdW": [0.14, 0.45, 7.9, 8.6, 9.1], "RPBE": [0.28, 0.66, 5.6, 6.7, 7.5], "bonds_at_the_saddle": "Rh–C 2.43 Å", "log10_prefactor": 12.5}, {"step": "CH2CHCHCH2* → CH2CHCHCH2(g)", "rev-vdW-DF2": [2.32, 2.32, -6.1, -2.0, 1.0], "r²SCAN+rVV10": [2.73, 2.73, -10.5, -5.5, -2.1], "optB88-vdW": [2.23, 2.23, -5.2, -1.1, 1.7], "RPBE": [0.99, 0.99, 8.0, 9.7, 10.9], "log10_prefactor": 18.4}, {"step": "CCHCHC* → CHCHC* + C*", "times": "1/2", "rev-vdW-DF2": [0.54, 1.53, -2.7, 0.0, 2.0], "r²SCAN+rVV10": [0.39, 1.54, -2.8, 0.0, 1.9], "optB88-vdW": [0.56, 1.56, -3.1, -0.3, 1.7], "RPBE": [0.59, 1.58, -3.3, -0.4, 1.6], "bonds_at_the_saddle": "C–C 2.08 Å", "log10_prefactor": 13.5}, {"step": "CHCHC* → CHC* + CH*", "times": "1/2", "rev-vdW-DF2": [-0.07, 1.14, 2.0, 4.1, 5.5], "r²SCAN+rVV10": [-0.16, 1.19, 1.5, 3.6, 5.1], "optB88-vdW": [0.0, 1.17, 1.7, 3.8, 5.2], "RPBE": [-0.01, 1.18, 1.6, 3.7, 5.2], "bonds_at_the_saddle": "C–C 2.00 Å", "log10_prefactor": 14.1}, {"step": "CHC* → C2* + H*", "times": "1/2", "rev-vdW-DF2": [0.56, 1.32, 0.6, 2.9, 4.5], "r²SCAN+rVV10": [0.49, 1.31, 0.7, 2.9, 4.5], "optB88-vdW": [0.6, 1.36, 0.2, 2.6, 4.2], "RPBE": [0.59, 1.35, 0.3, 2.6, 4.2], "bonds_at_the_saddle": "C–H 1.63 Å", "log10_prefactor": 14.5}, {"step": "CH* → C* + H*", "times": "1/2", "rev-vdW-DF2": [0.28, 1.03, 3.5, 5.2, 6.4], "r²SCAN+rVV10": [0.17, 0.98, 3.9, 5.6, 6.8], "optB88-vdW": [0.35, 1.09, 2.8, 4.6, 5.9], "RPBE": [0.37, 1.1, 2.7, 4.5, 5.9], "bonds_at_the_saddle": "C–H 1.61 Å", "log10_prefactor": 14.2}, {"step": "(Cp)* + H* → CpH*", "rev-vdW-DF2": [0.63, 0.9, 3.4, 5.1, 6.3], "r²SCAN+rVV10": [0.73, 0.96, 2.8, 4.7, 5.9], "optB88-vdW": [0.55, 0.93, 3.2, 4.9, 6.2], "RPBE": [0.53, 0.89, 3.6, 5.3, 6.4], "bonds_at_the_saddle": "C–H 1.48 Å", "log10_prefactor": 13.1}, {"step": "CpH* → CpH(g)", "rev-vdW-DF2": [2.29, 2.29, -6.0, -1.8, 1.1], "r²SCAN+rVV10": [2.66, 2.66, -9.9, -5.1, -1.7], "optB88-vdW": [2.19, 2.19, -4.9, -1.0, 1.8], "RPBE": [0.8, 0.8, 9.9, 11.3, 12.2], "log10_prefactor": 18.3}, {"step": "2 C* → C2*", "times": "1/2", "rev-vdW-DF2": [0.73, 1.74, -5.2, -2.0, 0.2], "r²SCAN+rVV10": [0.9, 1.87, -6.6, -3.1, -0.7], "optB88-vdW": [0.69, 1.71, -4.9, -1.7, 0.5], "RPBE": [0.64, 1.68, -4.6, -1.5, 0.7], "bonds_at_the_saddle": "C–C 2.29 Å", "log10_prefactor": 13.3}, {"step": "Rh* → Rh(s)", "reaction_energy_eV": {"rev-vdW-DF2": -1.55, "r²SCAN+rVV10": -1.62, "optB88-vdW": -1.47, "RPBE": -1.36}}]}, {"dose": "CH3OH", "sum": "1/4 CH3OH(g) + C2* → 1/2 CCHCHC* + 1/4 CO(g)", "steps": [{"step": "CH3OH(g) → CH3OH*", "times": "1/4", "rev-vdW-DF2": [-0.66, 0.0, 5.2, 5.1, 5.1], "r²SCAN+rVV10": [-0.82, 0.0, 5.2, 5.1, 5.1], "optB88-vdW": [-0.7, 0.0, 5.2, 5.1, 5.1], "RPBE": [-0.03, 0.0, 1.8, 2.0, 2.2]}, {"step": "CH3OH* → CH2OH* + H*", "times": "1/4", "rev-vdW-DF2": [-0.13, 0.68, 6.4, 7.4, 8.1], "r²SCAN+rVV10": [-0.22, 0.65, 6.8, 7.7, 8.4], "optB88-vdW": [-0.04, 0.79, 5.2, 6.4, 7.3], "RPBE": [0.12, 0.89, 4.1, 5.5, 6.5], "bonds_at_the_saddle": "C–H 1.47 Å", "log10_prefactor": 13.4}, {"step": "CH2OH* → CHOH* + H*", "times": "1/4", "rev-vdW-DF2": [-0.22, 0.37, 10.1, 10.6, 10.9], "r²SCAN+rVV10": [-0.23, 0.31, 10.7, 11.1, 11.4], "optB88-vdW": [-0.12, 0.48, 9.0, 9.6, 10.1], "RPBE": [-0.21, 0.48, 8.9, 9.6, 10.1], "bonds_at_the_saddle": "C–H 1.53 Å", "log10_prefactor": 13.8}, {"step": "CHOH* → COH* + H*", "times": "1/4", "rev-vdW-DF2": [-0.88, 0.03, 13.0, 13.0, 13.0], "r²SCAN+rVV10": [-1.01, 0.0, 13.0, 13.1, 13.1], "optB88-vdW": [-0.78, 0.11, 12.2, 12.3, 12.3], "RPBE": [-0.8, 0.07, 12.6, 12.6, 12.7], "bonds_at_the_saddle": "C–H 1.32 Å", "log10_prefactor": 13.3}, {"step": "COH* → CO* + H*", "times": "1/4", "rev-vdW-DF2": [-0.71, 0.99, 3.8, 5.3, 6.4], "r²SCAN+rVV10": [-0.77, 1.05, 3.1, 4.8, 6.0], "optB88-vdW": [-0.72, 1.02, 3.5, 5.1, 6.2], "RPBE": [-0.72, 1.05, 3.1, 4.8, 6.0], "bonds_at_the_saddle": "O–H 1.34 Å", "log10_prefactor": 14.0}, {"step": "C2* + H* → CHC*", "times": "1/2", "rev-vdW-DF2": [-0.56, 0.76, 5.5, 6.9, 7.9], "r²SCAN+rVV10": [-0.49, 0.82, 4.8, 6.4, 7.4], "optB88-vdW": [-0.6, 0.76, 5.5, 6.9, 7.9], "RPBE": [-0.59, 0.76, 5.5, 6.9, 7.9], "bonds_at_the_saddle": "C–H 1.63 Å", "log10_prefactor": 13.6}, {"step": "C2* → 2 C*", "times": "1/2", "rev-vdW-DF2": [-0.73, 1.01, 2.3, 4.2, 5.5], "r²SCAN+rVV10": [-0.9, 0.97, 2.8, 4.5, 5.8], "optB88-vdW": [-0.69, 1.02, 2.2, 4.1, 5.4], "RPBE": [-0.64, 1.04, 2.0, 3.9, 5.2], "bonds_at_the_saddle": "C–C 2.29 Å", "log10_prefactor": 13.0}, {"step": "CO* → CO(g)", "times": "1/4", "rev-vdW-DF2": [2.1, 2.1, -5.7, -1.9, 0.7], "r²SCAN+rVV10": [2.3, 2.3, -7.8, -3.7, -0.8], "optB88-vdW": [2.0, 2.0, -4.6, -1.0, 1.5], "RPBE": [1.58, 1.58, -0.2, 2.7, 4.6], "log10_prefactor": 16.6}, {"step": "C* + H* → CH*", "times": "1/2", "rev-vdW-DF2": [-0.28, 0.74, 5.5, 6.9, 7.8], "r²SCAN+rVV10": [-0.17, 0.82, 4.7, 6.2, 7.3], "optB88-vdW": [-0.35, 0.74, 5.5, 6.9, 7.9], "RPBE": [-0.37, 0.73, 5.6, 7.0, 8.0], "bonds_at_the_saddle": "C–H 1.61 Å", "log10_prefactor": 13.4}, {"step": "CHC* + CH* → CHCHC*", "times": "1/2", "rev-vdW-DF2": [0.07, 1.21, 0.1, 2.3, 3.9], "r²SCAN+rVV10": [0.16, 1.35, -1.4, 1.2, 2.9], "optB88-vdW": [0.0, 1.17, 0.5, 2.7, 4.2], "RPBE": [0.01, 1.19, 0.3, 2.5, 4.1], "bonds_at_the_saddle": "C–C 2.00 Å", "log10_prefactor": 13.0}, {"step": "CHCHC* + C* → CCHCHC*", "times": "1/2", "rev-vdW-DF2": [-0.54, 0.99, 2.3, 4.2, 5.5], "r²SCAN+rVV10": [-0.39, 1.15, 0.7, 2.8, 4.3], "optB88-vdW": [-0.56, 1.0, 2.2, 4.1, 5.4], "RPBE": [-0.59, 0.99, 2.4, 4.2, 5.5], "bonds_at_the_saddle": "C–C 2.08 Å", "log10_prefactor": 12.9}]}]}, "competing_reactions": {"fastest_steps_of_each_reactant_and_ligand": {"Rh(CH2CHCHCH2)(Cp)*": [{"step": "Rh(CH2CHCHCH2)(Cp)* → Rh(CH2CHCHCH2)* + (Cp)*", "values": "as above"}, {"step": "Rh(CH2CHCHCH2)(Cp)* → Rh(cyclo[CCHCHCHCH])(CH2CHCHCH2)* + H*", "rev-vdW-DF2": [-0.86, 0.54, 8.0, 8.8, 9.4], "r²SCAN+rVV10": [-1.03, 0.54, 7.9, 8.8, 9.3], "optB88-vdW": [-0.76, 0.58, 7.6, 8.4, 9.1], "RPBE": [-0.59, 0.69, 6.4, 7.4, 8.2], "bonds_at_the_saddle": "C–H 1.60 Å", "log10_prefactor": 13.5}, {"step": "Rh(CH2CHCHCH2)(Cp)* → Rh(CH2CHCHCH)(Cp)* + H*", "note": "Its top is the highest of several saddles.", "rev-vdW-DF2": [-0.66, 0.63, 7.7, 8.6, 9.2], "r²SCAN+rVV10": [-0.72, 0.57, 8.3, 9.0, 9.6], "optB88-vdW": [-0.61, 0.76, 6.3, 7.4, 8.1], "RPBE": [-0.7, 0.95, 4.3, 5.7, 6.7], "bonds_at_the_saddle": "C–H 1.59 Å", "log10_prefactor": 14.1}, {"step": "Rh(CH2CHCHCH2)(Cp)* → Rh(CH2CHCHCH2)Cp(g)", "rev-vdW-DF2": [2.83, 2.83, -12.5, -7.3, -3.7], "r²SCAN+rVV10": [3.29, 3.29, -17.4, -11.3, -7.1], "optB88-vdW": [2.8, 2.8, -12.2, -7.0, -3.4], "RPBE": [0.57, 0.57, 11.6, 12.6, 13.1], "log10_prefactor": 17.6}], "CH3OH*": [{"step": "CH3OH* → CH3OH(g)", "rev-vdW-DF2": [0.66, 0.66, 9.6, 10.7, 11.4], "r²SCAN+rVV10": [0.82, 0.82, 7.9, 9.2, 10.1], "optB88-vdW": [0.7, 0.7, 9.2, 10.3, 11.1], "RPBE": [0.03, 0.03, 13.0, 13.1, 13.1], "log10_prefactor": 16.5}, {"step": "CH3OH* → CH2OH* + H*", "values": "as above"}, {"step": "CH3OH* → CH3O* + H*", "rev-vdW-DF2": [-0.2, 0.81, 6.1, 7.2, 8.0], "r²SCAN+rVV10": [-0.3, 0.86, 5.6, 6.8, 7.7], "optB88-vdW": [-0.15, 0.85, 5.7, 6.9, 7.8], "RPBE": [0.04, 0.93, 4.8, 6.1, 7.1], "bonds_at_the_saddle": "O–H 1.56 Å", "log10_prefactor": 14.3}], "CH2CHCHCH2*": [{"step": "CH2CHCHCH2* → CH2CHCCH2* + H*", "rev-vdW-DF2": [-0.04, 0.43, 9.8, 10.3, 10.7], "r²SCAN+rVV10": [-0.06, 0.43, 9.8, 10.3, 10.7], "optB88-vdW": [0.06, 0.53, 8.7, 9.5, 10.0], "RPBE": [0.1, 0.58, 8.2, 9.0, 9.6], "bonds_at_the_saddle": "C–H 1.61 Å", "log10_prefactor": 14.1}, {"step": "CH2CHCHCH2* → CH2CHCHCH* + H*", "rev-vdW-DF2": [-0.11, 0.5, 8.8, 9.5, 10.0], "r²SCAN+rVV10": [-0.14, 0.5, 8.7, 9.4, 9.9], "optB88-vdW": [-0.01, 0.6, 7.7, 8.6, 9.2], "RPBE": [0.05, 0.65, 7.2, 8.1, 8.8], "bonds_at_the_saddle": "C–H 1.59 Å", "log10_prefactor": 13.8}, {"step": "CH2CHCHCH2* → CH2CHCHCH2(g)", "values": "as above"}], "(Cp)*": [{"step": "(Cp)* → cyclo[CCHCHCHCH]* + H*", "rev-vdW-DF2": [0.69, 1.13, 2.8, 4.7, 6.0], "r²SCAN+rVV10": [0.66, 1.16, 2.6, 4.5, 5.9], "optB88-vdW": [0.74, 1.19, 2.3, 4.2, 5.6], "RPBE": [0.74, 1.19, 2.3, 4.2, 5.6], "bonds_at_the_saddle": "C–H 1.71 Å", "log10_prefactor": 14.7}, {"step": "(Cp)* → CHCHCHCHCH*", "rev-vdW-DF2": [0.36, 1.14, 1.6, 3.6, 5.0], "r²SCAN+rVV10": [0.31, 1.17, 1.3, 3.3, 4.8], "optB88-vdW": [0.44, 1.2, 0.9, 3.0, 4.5], "RPBE": [0.47, 1.23, 0.6, 2.8, 4.3], "bonds_at_the_saddle": "C–C 1.99 Å", "log10_prefactor": 13.6}]}, "the_precursor_alone": {"about": "One dose and purge of the precursor on the clean face at 400 °C, in rev-vdW-DF2's simulation.", "gases_given_off_less_taken_up_per_nm2": {"H2(g)": 5.2, "Rh(CH2CHCHCH2)Cp(g)": -1.8, "CpH(g)": 0.04, "CH2CHCHCH2(g)": 0.021}, "left_on_each_nm2": {"CCHCHCHC*": 1.8, "CCHCHC*": 1.7}, "one_of_its_routes": "Rh(CH2CHCHCH2)Cp(g) → Rh(s) + CCHCHCHC* + CCHCHC* + 3 H2(g)", "steps": [{"step": "Rh(CH2CHCHCH2)Cp(g) → Rh(CH2CHCHCH2)(Cp)*", "values": "as above"}, {"step": "Rh(CH2CHCHCH2)(Cp)* → Rh(CH2CHCHCH2)* + (Cp)*", "values": "as above"}, {"step": "(Cp)* → CHCHCHCHCH*", "values": "as above"}, {"step": "Rh(CH2CHCHCH2)* → Rh(CH2CHCHCH)* + H*", "rev-vdW-DF2": [-0.21, 0.44, 9.5, 10.0, 10.4], "r²SCAN+rVV10": [-0.3, 0.39, 10.0, 10.5, 10.8], "optB88-vdW": [-0.1, 0.59, 7.9, 8.7, 9.3], "RPBE": [0.11, 0.63, 7.4, 8.3, 8.9], "bonds_at_the_saddle": "C–H 1.60 Å", "log10_prefactor": 13.9}, {"step": "Rh(CH2CHCHCH)* → Rh* + CH2CHCHCH*", "rev-vdW-DF2": [0.23, 0.53, 7.6, 8.6, 9.2], "r²SCAN+rVV10": [0.28, 0.53, 7.5, 8.5, 9.2], "optB88-vdW": [0.24, 0.55, 7.3, 8.3, 9.0], "RPBE": [0.22, 0.6, 6.8, 7.9, 8.6], "bonds_at_the_saddle": "Rh–C 2.73 Å", "log10_prefactor": 13.2}, {"step": "CHCHCHCHCH* → CHCHCHCHC* + H*", "rev-vdW-DF2": [-0.25, 0.33, 10.6, 11.1, 11.4], "r²SCAN+rVV10": [-0.31, 0.31, 10.8, 11.2, 11.5], "optB88-vdW": [-0.2, 0.38, 10.0, 10.6, 11.0], "RPBE": [-0.22, 0.37, 10.2, 10.7, 11.1], "bonds_at_the_saddle": "C–H 1.57 Å", "log10_prefactor": 13.9}, {"step": "CHCHCHCHC* → CCHCHCHC* + H*", "rev-vdW-DF2": [-0.23, 0.39, 10.6, 11.1, 11.6], "r²SCAN+rVV10": [-0.3, 0.35, 11.0, 11.5, 11.9], "optB88-vdW": [-0.21, 0.42, 10.2, 10.8, 11.3], "RPBE": [-0.27, 0.37, 10.8, 11.3, 11.7], "bonds_at_the_saddle": "C–H 1.50 Å", "log10_prefactor": 14.5}, {"step": "CH2CHCHCH* → CH2CHCHC* + H*", "rev-vdW-DF2": [-0.17, 0.39, 10.1, 10.7, 11.1], "r²SCAN+rVV10": [-0.27, 0.33, 10.7, 11.2, 11.5], "optB88-vdW": [-0.09, 0.47, 9.2, 9.9, 10.4], "RPBE": [-0.13, 0.43, 9.6, 10.2, 10.7], "bonds_at_the_saddle": "C–H 1.56 Å", "log10_prefactor": 14.1}, {"step": "CH2CHCHC* → CHCHCHC* + H*", "rev-vdW-DF2": [-0.03, 0.61, 7.8, 8.7, 9.3], "r²SCAN+rVV10": [-0.11, 0.59, 8.1, 8.9, 9.5], "optB88-vdW": [0.13, 0.73, 6.5, 7.6, 8.4], "RPBE": [0.15, 0.76, 6.3, 7.4, 8.2], "bonds_at_the_saddle": "C–H 1.62 Å", "log10_prefactor": 14.1}, {"step": "CHCHCHC* → CCHCHC* + H*", "rev-vdW-DF2": [-0.25, 0.33, 10.8, 11.2, 11.5], "r²SCAN+rVV10": [-0.31, 0.3, 11.0, 11.4, 11.7], "optB88-vdW": [-0.21, 0.38, 10.2, 10.7, 11.1], "RPBE": [-0.23, 0.36, 10.4, 10.9, 11.3], "bonds_at_the_saddle": "C–H 1.57 Å", "log10_prefactor": 14.1}, {"step": "2 H* → H2*, with no saddle by assumption", "times": "3", "note": "Many starts of H2* fell apart as they relaxed on the learned potential PET-MAD, so the simulation lets it split and rejoin with no saddle, beside any path that has one. DFT didn't test that.", "reaction_energy_eV": {"rev-vdW-DF2": 0.57, "r²SCAN+rVV10": 0.62, "optB88-vdW": 0.53, "RPBE": 0.53}}, {"step": "H2* → H2(g)", "times": "3", "rev-vdW-DF2": [0.47, 0.47, 9.4, 10.2, 10.7], "r²SCAN+rVV10": [0.65, 0.65, 7.4, 8.6, 9.3], "optB88-vdW": [0.39, 0.39, 10.3, 10.9, 11.3], "RPBE": [0.22, 0.22, 12.0, 12.3, 12.6], "log10_prefactor": 14.3}, {"step": "Rh* → Rh(s)", "values": "as above"}]}, "by_thermodynamics": {"about": "Each reactant's most favourable overall reaction by itself or with the film, whatever its rate, among the calculated solids and this network's gases, by rev-vdW-DF2's free energy at 300 °C.", "Rh(CH2CHCHCH2)Cp": {"reaction": "Rh(CH2CHCHCH2)Cp(g) → Rh(s) + 25/4 C(s) + 11/4 CH4(g)", "electronic energy, and free energy at 200, 300 and 400 °C with each gas at 1 bar, in eV": {"rev-vdW-DF2": [-4.74, -5.7, -5.88, -6.05], "r²SCAN+rVV10": [-4.87, -5.83, -6.01, -6.18], "optB88-vdW": [-4.88, -5.84, -6.02, -6.19], "RPBE": [-3.77, -4.73, -4.91, -5.08]}, "agreement": "The functionals agree on the sign at 300 °C, where they differ by up to 1.11 eV, or 19% of its mean size."}, "CH3OH": {"reaction": "CH3OH(g) → 1/4 CO2(g) + 3/4 CH4(g) + 1/2 H2O(g)", "electronic energy, and free energy at 200, 300 and 400 °C with each gas at 1 bar, in eV": {"rev-vdW-DF2": [-0.68, -0.99, -1.04, -1.09], "r²SCAN+rVV10": [-0.7, -1.01, -1.06, -1.11], "optB88-vdW": [-0.68, -0.99, -1.04, -1.1], "RPBE": [-0.78, -1.09, -1.15, -1.2]}, "agreement": "The functionals agree on the sign at 300 °C, where they differ by up to 0.11 eV, or 10% of its mean size."}}, "decomposition_in_the_gas": {"method": "Single points in Gaussian bases in our DFT code, on PBE0-D3(BJ) structures, for the single steps that a search with the learned potential OrbMol-v2 found likeliest. Saddles have transition-state theory's rates, and bonds that break without one a ceiling, from rejoining at every collision. The rates are for 10 Pa of the vapour in 100 Pa of N2, and are forward ones alone, so less is lost where the products rejoin. Surfaces, chains and routes of several steps aren't counted, and can be far faster. Against 5 measured rates of silanes' and aluminium alkyls' eliminations at high pressure, the rates were off by a mean factor of 18.1 in ωB97M-V, 19.8 in PBE0-D3(BJ) and 86.0 in r²SCAN-D4. As free-energy barriers, in ωB97M-V, 8 differences between them of over 0.2 eV (0.68 on average) were 29% off, and 100% had the right sign. So ωB97M-V missed our pass mark (tenfold, with differences under 50% off and 85% right in sign). No transition metal's rate was checked, nor the slowing at low pressure. These rates aren't in the simulation.", "Rh(CH2CHCHCH2)Cp": {"fastest_at_400_°C": "Rh(CH2CHCHCH2)Cp → RhCp + CH2CHCHCH2", "doubts": ["Some of these results are doubtful; see the notes after them."], "log10 of a ceiling on the calculated channels' forward rate per second at 200, 300 and 400 °C": {"ωB97M-V": [-13.3, -7.4, -3.3], "PBE0-D3(BJ)": [-15.5, -9.2, -4.9], "r²SCAN-D4": [-17.8, -11.2, -6.5], "ωB97M(2)": [-20.0, -13.0, -8.1], "CCSD(T)": [-18.4, -11.7, -6.9]}, "notes_on_the_results": {"doubts": ["The fastest channel, Rh(CH2CHCHCH2)Cp → RhCp + CH2CHCHCH2, needs a change of spin, so its real rate may be lower by many powers of ten.", "ωB97M-V's energy of Rh(CH2CHCHCH2)Cp → RhCp + CH2CHCHCH2 is 47 kJ/mol below CCSD(T)'s 361 (both electronic), so the main value is unsure."]}}, "CH3OH": {"fastest_at_400_°C": "CH3OH → CH3 + OH", "log10 of a ceiling on the calculated channels' forward rate per second at 200, 300 and 400 °C": {"ωB97M-V": [-27.2, -20.1, -15.0], "PBE0-D3(BJ)": [-26.3, -19.3, -14.4], "r²SCAN-D4": [-24.5, -17.9, -13.2], "ωB97M(2)": [-27.5, -20.3, -15.2], "CCSD(T)": [-26.8, -19.7, -14.8]}}}}, "simulated_growth": {"about": "Simulated every 25 °C. Growth is the metal's atoms a nm² in the last cycle, and counts from 0.15. It's unlimited, as in chemical vapour deposition, if it's over 30 or if a dose of the precursor by itself still deposits over a quarter as much after 200 to 1,900 s of it, on the shared steps, which lack any traps or routes that this cycle's add. That deposit may then still be changing, by tenfold or more. What one reactant deposits otherwise is named at about that share, and etching is a net loss of the metal. Such rates assume an endless supply of gas. Self-limited growth needn't be saturated, since the cycle may clear the residues that stop a reactant by itself. A window is where growth is self-limited, the metal's share of the deposit is within 9 at.% of the film's, the precursor doesn't go on depositing with its residues, and no foreign solid is named. One is named only if it's favoured at the end of every dose (in unlimited growth, of the precursor's), among the elements and the incomplete set of compounds, nearly all binary, that were calculated. The face also has to hold over one atom a nm² of each of its foreign elements, even if only in whole ligands, so a solid may be favoured within a window too. Of several, the one that gains most for each of its atoms is named, though another may be more stable. All four functionals put every checked deposition from a halide, a carbonyl or RuO4 too far uphill, by about half of its enthalpy's mean size, so a lack of growth, or etching, may be false even where they agree.", "doubt": "As the precursor lands, a ligand already lets go of much of its hold on the metal, so its binding includes that, and its first barriers aren't those of the whole molecule. Whether a search finds such a form is partly chance, and can make similar precursors' binding differ by over 2 eV. The precursor's carbon has no sink in the model's main runs, so any that stays shuts the face, and limits the growth by assumption. A lack of deposition by the precursor alone, or a window's upper end, is therefore no sign that it's stable. In the other limit, if its carbon can also become graphite with no barrier, which may be too easy, the precursor alone first goes on depositing at 450 °C in rev-vdW-DF2. Only bare C atoms and chains become graphite, so any other fragments can jam the face, and delay that by over 100 K.", "rev-vdW-DF2": {"outcomes": {"50 to 500 °C": "no growth of Rh, with solid C favoured", "525 to 650 °C": "unlimited growth, with solid C favoured"}, "°C": [100, 150, 200, 250, 300, 350, 400], "Rh in a cycle": [0, 0, 0, 0, 0, 0, 0.0081], "Rh from the precursor alone, with no sink for its carbon": [0, 0, 0, 0, 0, 0, 0.0073], "Rh from the precursor alone, if its residues can form solids, and its carbon graphite, with no barrier": [0, 0, 0, 0, 0.0086, 0, 0], "C left in broken ligands by its first dose": [12, 13, 14, 15, 15, 16, 16], "at_400_°C_where_the_cycles_give_no_growth": {"left_on_each_nm2": {"CCHCHCHC*": 3.7, "CCHCHC*": 0.28}, "most_limiting_step": "C2H2* → C2H2(g), in the dose and purge of Rh(CH2CHCHCH2)Cp. Its barrier on the bare face is 2.86 eV. Made ten times faster both ways, it raises the growth a few cycles later from 0.0079 to 0.019, the most of 29 tried that pile up no residue. Over the last 20 of 200 more cycles the mean growth is 0.016 with that haste, and 0.0052 without."}}, "r²SCAN+rVV10": {"outcomes": {"50 to 525 °C": "no growth of Rh, with solid C favoured", "550 to 650 °C": "unlimited growth, with solid C favoured"}, "°C": [100, 150, 200, 250, 300, 350, 400], "Rh in a cycle": [0, 0, 0, 0, 0, 0, 0], "Rh from the precursor alone, with no sink for its carbon": [0, 0, 0, 0, 0, 0, 0], "Rh from the precursor alone, if its residues can form solids, and its carbon graphite, with no barrier": [0, 0, 0, 0, 0.011, 0, 0], "C left in broken ligands by its first dose": [15, 15, 15, 16, 17, 17, 18], "at_400_°C_where_the_cycles_give_no_growth": {"left_on_each_nm2": {"CCHCHCHC*": 3.9, "CCHCHC*": 0.073}, "most_limiting_step": "The face is still slowly filling with C, of which the doses remove less than they bring."}}, "optB88-vdW": {"outcomes": {"50 to 475 °C": "no growth of Rh, with solid C favoured", "500 to 650 °C": "unlimited growth, with solid C favoured"}, "°C": [100, 150, 200, 250, 300, 350, 400], "Rh in a cycle": [0, 0, 0, 0, 0, 0.0062, 0.017], "Rh from the precursor alone, with no sink for its carbon": [0.015, 0, 0, 0, 0, 0, 0.0091], "Rh from the precursor alone, if its residues can form solids, and its carbon graphite, with no barrier": [0.015, 0, 0, 0, 0.0079, 0, 0], "still_changing_in_the_last_cycle": "100 °C", "C left in broken ligands by its first dose": [7.2, 12, 13, 14, 14, 14, 14], "at_400_°C_where_the_cycles_give_no_growth": {"left_on_each_nm2": {"CCHCHCHC*": 3.6, "CCHCHC*": 0.3, "C2*": 0.052}, "most_limiting_step": "C2H2* → C2H2(g), in the dose and purge of Rh(CH2CHCHCH2)Cp. Its barrier on the bare face is 2.71 eV. Made ten times faster both ways, it raises the growth a few cycles later from 0.017 to 0.032, the most of 32 tried that pile up no residue. Over the last 20 of 200 more cycles the mean growth is 0.035 with that haste, and 0.017 without."}}, "RPBE": {"outcomes": {"50 to 650 °C": "no growth of Rh, with solid C favoured"}, "°C": [100, 150, 200, 250, 300, 350, 400], "Rh in a cycle": [0, 0, 0, 0, 0, 0, 0], "Rh from the precursor alone, with no sink for its carbon": [0, 0, 0, 0, 0, 0, 0], "Rh from the precursor alone, if its residues can form solids, and its carbon graphite, with no barrier": [0, 0, 0, 0.0086, 0, 0.059, 1.7], "C left in broken ligands by its first dose": [4.3, 8.5, 9.8, 11, 10, 8.9, 7.5], "at_400_°C_where_the_cycles_give_no_growth": {"left_on_each_nm2": {"C*": 3.2, "C2*": 1.3}}}, "rev-vdW-DF2, if every adsorbate crowds every other": {"50 to 500 °C": "no growth of Rh, with solid C favoured", "525 to 650 °C": "unlimited growth, with solid C favoured"}}, "one_simulated_cycle": {"about": "Cycle 100 of rev-vdW-DF2's simulation at 400 °C, on each nm². Only the largest amounts are given.", "doses": [{"dose": "Rh(CH2CHCHCH2)Cp", "gases_given_off_less_taken_up": {"C2H2(g)": 0.018, "H2(g)": 0.013, "Rh(CH2CHCHCH2)Cp(g)": -0.0081}, "left_after_its_purge": {"CCHCHCHC*": 3.7, "CCHCHC*": 0.28}}, {"dose": "CH3OH", "gases_given_off_less_taken_up": {"C2H2(g)": 0.015, "CH3OH(g)": -0.0064, "H2(g)": 0.0063}, "left_after_its_purge": {"CCHCHCHC*": 3.7, "CCHCHC*": 0.28}}], "atoms_still_piling_up_in_each_cycle": {"C": 0.0067, "H": 0.0058}}, "simulated_window_up_to_400_°C": {"rev-vdW-DF2": "none", "r²SCAN+rVV10": "none", "optB88-vdW": "none", "RPBE": "none", "agreement": "No functional has one.", "rev-vdW-DF2, if every adsorbate crowds every other": "none"}}